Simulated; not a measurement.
{"formula": "KI", "space_group": "Fm-3m", "property": "the optical frequencies, with the atoms that move in each", "method": {"name": "lattice dynamics at Γ, starting from the crystal as relaxed in revTPSS", "program": "VASP 6.6.1", "run_in": "revTPSS", "as_run": ["VASP calculated the vibrations at Γ from displacements in revTPSS, for the relaxed crystal."], "in_general": "The harmonic frequencies at the zone centre of the primitive cell are calculated in the ground state's own method and magnetic order, for a metal or an insulator. They leave out the longitudinal shift, anharmonicity and the rest of the zone, so they can't show that a crystal is stable. Against 15 or more crystals' measurements, r²SCAN's and HSE06's highest frequency was typically 2 or 3% off, more if soft. Our DFT code gives the force constants, or VASP the forces on displaced atoms, from which our own scripts take them. The scripts impose the crystal's symmetry and the acoustic sum rule, and find the modes."}, "notes": ["VASP calculated the vibrations at Γ from displacements in revTPSS, for the relaxed crystal."], "values": {"lowest_optical_vibration_at_Γ_in_cm⁻¹": 91, "highest_vibration_at_Γ_without_the_longitudinal_shift_in_cm⁻¹": 91}, "structure": {"cell": {"a": 7.163}, "sites": [["K", "4a", 0, 0, 0], ["I", "4b", 0.5, 0.5, 0.5]], "relaxed_in": "revTPSS", "starting_structure": "a measured one from the Crystallography Open Database"}, "notes_on_the_results": {"notes": ["Optical vibrations at Γ in cm⁻¹: 91 (×3). Its kinetic energy is 76% K and 24% I. In a polar crystal these are the transverse frequencies.", "Each element's frequency in cm⁻¹, if one of its atoms moved in every primitive cell, all in step, with the other atoms held, as a root mean square over sites and directions: K 79 and I 44. The root mean square of all the frequencies at Γ, with the three acoustic ones as zero, is 64 cm⁻¹."]}, "run_times": {"this_calculation": ["VASP, revTPSS forces in one displaced cell for Γ phonons, 2 runs (2 atoms, 5×5×5 k-mesh): 21 to 30 s each on 16 vCPUs (AMD EPYC)."]}}